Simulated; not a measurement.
{"formula": "BaGaAlS4", "space_group": "P4/nbm", "property": "large polarons", "method": {"name": "r²SCAN+rVV10, by Fröhlich's model and Feynman's solution of it, from the band masses, the Born charges and the vibrations at Γ, with the response to a field in r²SCAN", "program": "dft", "known_error": "In our tests on six simple semiconductors and halides, the electrons' coupling lay within 20% of the value that follows from measurements in five (listed by Devreese, arXiv:cond-mat/0004497) and was half of it in CuCl (whose measured phonon we took from memory), and holes, edges of d or f bands and compounds of Pb, Bi or Po weren't tested."}, "notes": ["Masses are in electron masses, at the polar phonons' energy from each band edge, and α is the Fröhlich coupling. The model leaves out short-range forces, which can trap a carrier whatever its α.", "The remaining notes are on the crystal's structure and ground state.", "The gap in r²SCAN+rVV10 is typically 20 to 30% too narrow, by our tests."], "values": {"electron_frohlich_coupling": 1.35, "electron_polaron_binding_meV": 45, "electron_polaron_mass_m_e": 0.51, "hole_frohlich_coupling": 2.3, "hole_polaron_binding_meV": 77, "hole_polaron_mass_m_e": 1.9, "mean_longitudinal_polar_phonon_meV": 33}, "structure": {"origin_choice": 2, "cell": {"a": 7.745, "c": 5.927}, "sites": [["Ba", "2a", 0.25, 0.25, 0], ["Ga", "2d", 0.75, 0.25, 0.5], ["Al", "2c", 0.75, 0.25, 0], ["S", "8m", 0.0925, 0.9075, 0.2464]], "relaxed_in": "r²SCAN+rVV10", "starting_structure": "a calculated one, made by putting other elements into a structure from the Materials Project or the Crystallography Open Database and relaxing it with the learned potential PET-OMat"}, "ground_state": {"method": "r²SCAN+rVV10", "program": "dft", "energy_above_hull_meV_per_atom": 12, "magnetic_order": "none"}, "notes_on_the_results": {"notes": ["ε∞ is 4.39 and ε₀ is 7.80, and 1/ε∞ − 1/ε₀, as a mean over directions, is 0.0994. The longitudinal polar modes that screen most lie between 14 and 60 meV. One mean stands for them only roughly.", "Electrons, at Z: the conductivity mass is 0.40, and α uses ⟨√m⟩² = 0.41. Summed over the polar modes, α is 1.35, and with a mean phonon of 33 meV the length √(ħ/2mω) is 17.0 Å. The polaron is bound by 44.8 meV, and its mass is 0.51.", "Holes, at Γ: the conductivity mass is 1.1, and α uses ⟨√m⟩² = 1.2, over 2 bands. Summed over the polar modes, α is 2.30, and with a mean phonon of 33 meV the length √(ħ/2mω) is 9.9 Å. The polaron is bound by 77.5 meV, and its mass is 1.9. The bands' mixing, which is left out, would make the polaron heavier. By direction and band, the masses run from about 0.32 to 6.6 or more, so one mass stands for them only roughly."]}, "run_times": {"this_property": ["r²SCAN+rVV10 finite-difference Γ-point phonons with their ground state (14 atoms, 36 k-points): 35 s on 16 vCPUs (AMD EPYC).", "r²SCAN DFPT permittivity and Born charges with their ground state (14 atoms, 36 k-points, further k-points of its own for the field's response): 13 s on 16 vCPUs (AMD EPYC).", "r²SCAN+rVV10 single point with band energies, 2 runs (14 atoms, 36 k-points, bands at 49 k-points): 8 s each on 16 vCPUs (AMD EPYC).", "Together these used 17 vCPU-minutes."]}}